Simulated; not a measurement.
{"material": "amorphous SiO₂/largely crystalline HfO₂ with an oxide layer of 50% P and 50% Yb, at 3.6×10¹⁴ cations/cm²", "family": "thinner and thicker dipole layers between amorphous silica and largely crystalline hafnia", "design": {"dopant": "P", "codopant": "Yb", "share": 50, "cations": 4}, "added_cations_1e14_per_cm2": {"P": 1.81, "Yb": 1.81}, "method": "Learned potentials made this structure. NEP89 quenched the two films, and PET-MAD relaxed them, and then, with every mass set to 25 u, melted the middle of the stack at 5000 K, held it at 3200 K for 4.5 ps, cooled it to 1400 K in 9 ps and then to 100 K, and relaxed it. r²SCAN in VASP at 420 eV (PAW, Γ point, dipole correction) then relaxed it for up to 12 steps, towards 0.12 eV/Å. Atoms tagged 0 stayed where the potentials put them, and those tagged 2 moved as one body. A threshold shift is the vacuum step of a blank, which is the same stack with a layer of HfO₂, less this stack's. The learned potential is poor for open 4f shells, so it melted Lu in place of Yb, and only the DFT relaxation tells the two apart. There Yb is trivalent, with its 4f electrons held in the core, so their levels are left out of the gap. In trials with P alone, at eight cations a cell, no chain of bonds joined the silica to the hafnia in 3 of 16 cells. The shift of such a cell is that of two separate faces with the oxide between them, and not of a bonded gate stack. Our DFT code has no PAW file of Eu, Gd or Yb with 4f in the core, so VASP calculated these cells. The undoped ones are our DFT code's. The blank's layer has as many cations as this one. What HSE06 adds to the blank is taken from a blank with eight. No cell was tested for whether bonds still join the silica to the hafnia.", "check_against_measurements": "At this dose the method failed its check. With La, Al and Y, mean shifts from the blank were 0.165 V off, where predicting no shift gives 0.166, though the three came out in the measured order. From the stack with no layer, which wasn't the check's zero, they were 0.05 V off. The measured values were interpolated or scaled from other doses, and the other elements and quantities are unchecked at this one. No measured shift was compared for P. No measured shift was compared for Yb.", "limits": "There is no silicon channel, gate metal or fixed charge, and the layer was put at the interface by hand. The potentials have no explicit long-range electrostatics. PET-MAD's energies favour large dipoles more than r²SCAN's do, so it probably exaggerates differences between layers. The slab's free faces can set its gap. The melt's height is fixed by an assumed volume for each oxide, which the added thickness mostly repeats.", "note": "This is one small glass. Its step scatters from glass to glass by 0.6 to 1.2 V, depending on the layer, so only the mean of many is a prediction. A state's shares are of its weight inside VASP's PAW spheres, and another division would give other shares.", "zero_of_the_shifts": "The blank only adds HfO₂ to HfO₂, which should shift nothing, yet its vacuum step lies 0.21 ± 0.05 V from that of the stack with no layer, for an unknown cause. So the zero of these shifts is unsure by about that much, and those from the blank were mostly more negative than the measured ones. This layer's mean shift is negative from the blank and positive from the stack with no layer, so the calculation doesn't show which way it moves a threshold.", "threshold_shift_of_all_cells_V": {"mean": -0.205, "standard_error": 0.078, "cells": 126, "mean_from_the_stack_with_no_layer": 0.014}, "r2SCAN": {"vacuum_step_hafnia_less_silica_eV": -1.939, "slab_gap_eV": 3.872, "highest_filled_state_shares": {"O": 0.88, "Si": 0.0, "Hf": 0.01, "Yb": 0.1, "P": 0.0}, "lowest_empty_state_shares": {"O": 0.15, "Si": 0.0, "Hf": 0.85, "Yb": 0.0, "P": 0.0}, "threshold_shift_V": 0.397, "largest_force_left_eV_per_angstrom": 0.669, "dopants": {"P": {"effective_coordination_number": 3.94, "oxygen_bond_angstrom": 1.538, "share_of_its_oxygens_on_Si": 0.29, "share_of_its_oxygens_on_Hf": 0.43}, "Yb": {"effective_coordination_number": 4.15, "oxygen_bond_angstrom": 2.097, "share_of_its_oxygens_on_Si": 0.44, "share_of_its_oxygens_on_Hf": 0.56}}, "Si_O_Si_bridges": 44, "oxygens_on_one_Si": 8, "O_O_bonds": 0}, "structure_from_the_learned_potentials": {"cell_angstrom": [10.5, 10.5, 28.0], "elements": "O Si Si Si O O O Si O O O O O O O Si O O Si Si O O Si O O Si O O Si O Si O Si O Si O O O Si O O O O O Si Si O O O Si O O O O Si O O Si O O O O O Si O Si O Si Si Si O O O O O Hf O Hf O O Hf Hf Hf Hf Hf O O O Hf O O O O Hf O Hf O O O O O O O O O O O O O Hf O Hf Hf O Hf Hf O O O O Hf Hf O O O Hf O O Hf O Hf Hf Hf O O O Hf O O O O Hf O O O O O O O O Yb P Yb O P O", "tags": "111010100110101011000100100011101000011111101111011010101000010100111010111121111111212121222221221212221222122122211111211122211122221122122121111111111111", "positions_angstrom": [[0.512, 7.974, 11.904], [7.136, 9.053, 10.433], [1.816, 7.263, 11.22], [6.634, 8.382, 7.365], [5.47, 3.805, 13.172], [3.826, 2.789, 8.68], [8.391, 8.16, 11.037], [9.465, 2.589, 8.133], [0.504, 2.255, 7.669], [8.709, 6.162, 15.663], [1.572, 7.204, 9.638], [0.215, 10.23, 7.627], [5.828, 8.444, 11.196], [9.564, 5.928, 5.946], [7.432, 0.085, 10.831], [0.152, 10.073, 5.991], [0.565, 3.204, 11.452], [7.276, 4.685, 11.38], [8.408, 1.641, 5.696], [4.251, 2.934, 7.14], [5.741, 6.997, 7.367], [3.426, 9.66, 13.179], [5.97, 5.375, 7.288], [7.142, 5.053, 6.224], [5.066, 5.946, 10.658], [5.689, 0.572, 5.958], [8.088, 7.968, 6.822], [10.138, 7.206, 8.256], [10.477, 1.856, 10.751], [1.838, 5.684, 11.782], [6.077, 4.701, 10.299], [8.391, 1.663, 7.331], [4.047, 2.571, 10.299], [6.766, 9.087, 8.807], [2.854, 0.858, 6.004], [1.548, 0.157, 5.332], [4.211, 0.313, 5.288], [1.122, 1.038, 9.871], [0.326, 6.228, 9.319], [7.793, 4.423, 13.901], [5.508, 3.197, 10.505], [9.276, 6.445, 13.106], [3.013, 3.632, 10.934], [4.683, 4.481, 6.841], [9.543, 7.22, 11.704], [4.739, 7.303, 11.5], [4.556, 6.916, 13.08], [9.325, 2.335, 9.705], [3.076, 2.492, 6.079], [6.994, 3.697, 12.695], [1.051, 4.748, 9.354], [6.43, 4.784, 8.724], [9.794, 6.085, 10.562], [9.149, 4.119, 7.736], [8.984, 5.389, 14.302], [2.651, 0.53, 7.614], [3.27, 7.923, 11.231], [9.586, 7.378, 6.723], [9.504, 0.503, 5.298], [8.792, 3.213, 5.297], [6.974, 1.133, 5.107], [3.925, 1.186, 11.18], [6.045, 9.573, 6.452], [3.87, 0.678, 12.781], [5.433, 1.809, 6.995], [8.686, 4.574, 6.242], [9.778, 0.913, 11.831], [8.175, 0.724, 12.162], [1.58, 4.328, 10.868], [1.196, 0.878, 8.248], [7.591, 2.224, 12.421], [10.424, 8.464, 5.825], [8.57, 2.782, 19.159], [2.697, 3.626, 14.779], [1.518, 3.408, 19.138], [8.751, 6.935, 17.503], [10.241, 1.423, 21.077], [4.947, 1.774, 17.349], [4.818, 0.152, 18.544], [4.968, 8.148, 19.238], [3.688, 8.18, 14.507], [10.205, 4.152, 18.748], [10.283, 9.684, 18.727], [6.698, 9.364, 18.699], [6.741, 5.202, 22.466], [3.743, 3.297, 17.16], [4.993, 9.154, 22.83], [5.022, 2.794, 19.257], [4.993, 7.786, 21.36], [2.938, 5.999, 17.908], [3.237, 3.951, 20.88], [6.741, 6.669, 21.071], [10.245, 3.951, 20.883], [10.241, 5.2, 22.469], [3.239, 1.422, 21.075], [8.433, 1.47, 17.443], [4.988, 3.904, 22.831], [1.494, 9.15, 22.832], [3.252, 8.469, 17.137], [10.24, 6.67, 21.076], [1.491, 8.102, 19.161], [1.493, 3.904, 22.843], [1.49, 1.093, 22.892], [8.491, 1.097, 22.891], [5.213, 0.984, 13.583], [8.488, 6.348, 22.889], [6.748, 3.949, 20.883], [4.992, 1.095, 22.884], [0.152, 5.817, 17.773], [4.992, 2.536, 21.359], [6.749, 9.199, 20.877], [3.368, 4.263, 18.752], [1.49, 7.785, 21.357], [1.49, 6.347, 22.89], [8.492, 7.787, 21.358], [1.52, 7.228, 17.108], [6.771, 0.351, 16.846], [5.235, 8.874, 15.395], [10.195, 4.193, 14.622], [10.058, 0.485, 17.253], [10.241, 10.447, 22.463], [3.097, 9.537, 18.869], [8.283, 0.103, 18.982], [8.324, 5.3, 18.632], [3.243, 6.671, 21.075], [6.744, 10.45, 22.462], [10.243, 9.2, 20.876], [8.52, 8.105, 19.233], [6.754, 4.071, 18.809], [1.991, 7.293, 15.171], [1.49, 2.538, 21.366], [8.493, 2.54, 21.364], [3.24, 10.447, 22.462], [8.496, 3.905, 22.841], [6.814, 7.787, 17.369], [0.892, 2.013, 15.169], [3.24, 5.199, 22.467], [6.745, 1.421, 21.072], [6.668, 2.878, 17.207], [4.993, 6.347, 22.893], [8.495, 9.154, 22.833], [4.835, 7.029, 17.364], [3.24, 9.199, 20.875], [1.553, 0.183, 18.958], [10.008, 3.204, 16.944], [2.585, 1.576, 13.403], [5.31, 5.386, 18.517], [3.306, 1.284, 15.792], [4.572, 6.262, 15.59], [7.997, 10.2, 13.365], [4.103, 4.98, 14.036], [10.087, 2.865, 15.426], [6.491, 10.364, 14.728], [10.234, 8.31, 17.171], [2.47, 2.14, 14.844], [8.871, 2.002, 15.235]]}, "structure_after_r2SCAN": {"cell_angstrom": [10.5, 10.5, 28.0], "elements": "O Si Si Si O O O Si O O O O O O O Si O O Si Si O O Si O O Si O O Si O Si O Si O Si O O O Si O O O O O Si Si O O O Si O O O O Si O O Si O O O O O Si O Si O Si Si Si O O O O O Hf O Hf O O Hf Hf Hf Hf Hf O O O Hf O O O O Hf O Hf O O O O O O O O O O O O O Hf O Hf Hf O Hf Hf O O O O Hf Hf O O O Hf O O Hf O Hf Hf Hf O O O Hf O O O O Hf O O O O O O O O Yb P Yb O P O", "tags": "111010100110101011000100100011101000011111101111011010101000010100111010111121111111212121222221221212221222122122211111211122211122221122122121111111111111", "positions_angstrom": [[0.733, 8.299, 11.76], [7.161, 9.27, 10.409], [1.923, 7.347, 11.183], [6.634, 8.382, 7.365], [5.963, 4.032, 13.592], [3.826, 2.789, 8.68], [8.576, 8.616, 10.909], [9.465, 2.589, 8.133], [0.504, 2.255, 7.669], [8.807, 6.938, 15.651], [1.678, 7.22, 9.6], [0.215, 10.23, 7.627], [5.969, 8.514, 11.229], [9.564, 5.928, 5.946], [7.325, 0.323, 10.879], [0.152, 10.073, 5.991], [0.62, 3.208, 11.502], [7.391, 4.794, 11.352], [8.408, 1.641, 5.696], [4.251, 2.934, 7.14], [5.741, 6.997, 7.367], [3.515, 9.988, 13.01], [5.97, 5.375, 7.288], [7.142, 5.053, 6.224], [5.195, 6.025, 10.66], [5.689, 0.572, 5.958], [8.088, 7.968, 6.822], [10.138, 7.206, 8.256], [10.524, 1.885, 10.749], [1.714, 5.814, 11.783], [6.16, 4.757, 10.316], [8.391, 1.663, 7.331], [4.028, 2.757, 10.283], [6.766, 9.087, 8.807], [2.854, 0.858, 6.004], [1.548, 0.157, 5.332], [4.211, 0.313, 5.288], [1.144, 1.056, 9.864], [0.334, 6.329, 9.377], [8.247, 5.001, 13.752], [5.494, 3.32, 10.618], [9.368, 7.243, 13.129], [3.009, 3.864, 10.826], [4.683, 4.481, 6.841], [9.7, 7.709, 11.625], [4.921, 7.333, 11.55], [4.854, 7.015, 13.161], [9.359, 2.373, 9.714], [3.076, 2.492, 6.079], [7.362, 4.005, 12.802], [0.887, 4.802, 9.438], [6.43, 4.784, 8.724], [9.817, 6.411, 10.647], [9.149, 4.119, 7.736], [9.211, 6.159, 14.295], [2.651, 0.53, 7.614], [3.415, 7.884, 11.336], [9.586, 7.378, 6.723], [9.504, 0.503, 5.298], [8.792, 3.213, 5.297], [6.974, 1.133, 5.107], [3.823, 1.39, 11.131], [6.045, 9.573, 6.452], [3.933, 1.006, 12.72], [5.433, 1.809, 6.995], [8.686, 4.574, 6.242], [9.803, 0.907, 11.784], [8.21, 0.922, 12.16], [1.53, 4.43, 10.918], [1.196, 0.878, 8.248], [7.887, 2.491, 12.541], [10.424, 8.464, 5.825], [8.877, 4.066, 19.02], [3.104, 4.312, 14.265], [1.884, 4.69, 18.964], [9.023, 8.12, 17.298], [10.562, 2.798, 20.912], [5.323, 2.989, 17.236], [5.096, 1.453, 18.488], [5.329, 9.441, 19.078], [3.912, 8.549, 14.282], [10.527, 5.38, 18.602], [10.558, 10.884, 18.564], [7.045, 10.62, 18.585], [7.062, 6.577, 22.301], [4.244, 4.65, 16.817], [5.314, 10.529, 22.665], [5.318, 4.101, 19.065], [5.314, 9.161, 21.195], [3.24, 7.274, 17.923], [3.558, 5.327, 20.715], [7.062, 8.045, 20.906], [10.566, 5.326, 20.718], [10.562, 6.576, 22.304], [3.56, 2.797, 20.91], [8.718, 2.685, 17.322], [5.31, 5.28, 22.666], [1.815, 10.526, 22.667], [3.459, 9.711, 17.101], [10.561, 8.045, 20.91], [1.744, 9.413, 19.064], [1.814, 5.279, 22.678], [1.812, 2.468, 22.727], [8.812, 2.472, 22.726], [5.332, 1.339, 13.39], [8.809, 7.724, 22.724], [7.069, 5.324, 20.718], [5.313, 2.47, 22.719], [0.439, 7.007, 17.612], [5.313, 3.911, 21.194], [7.07, 10.574, 20.712], [3.735, 5.522, 18.533], [1.812, 9.16, 21.192], [1.811, 7.722, 22.725], [8.813, 9.163, 21.193], [1.804, 8.436, 17.07], [6.986, 1.556, 16.759], [5.25, 9.565, 15.33], [10.604, 5.174, 14.613], [10.257, 1.58, 17.068], [10.562, 11.823, 22.298], [3.358, 10.866, 18.713], [8.57, 1.402, 18.886], [8.66, 6.579, 18.548], [3.564, 8.046, 20.91], [7.065, 11.826, 22.297], [10.564, 10.575, 20.711], [8.821, 9.379, 19.057], [7.086, 5.377, 18.648], [2.245, 8.113, 15.175], [1.812, 3.913, 21.201], [8.814, 3.915, 21.199], [3.562, 11.822, 22.297], [8.818, 5.28, 22.676], [7.164, 9.126, 17.146], [1.307, 2.991, 15.235], [3.561, 6.575, 22.302], [7.066, 2.797, 20.907], [7.021, 4.121, 17.059], [5.314, 7.722, 22.728], [8.816, 10.529, 22.668], [5.121, 8.396, 17.202], [3.562, 10.574, 20.71], [1.796, 1.464, 18.738], [10.388, 4.25, 16.905], [2.751, 1.936, 13.529], [5.678, 6.673, 18.319], [3.774, 2.368, 15.796], [4.8, 7.171, 15.714], [8.013, 10.481, 13.436], [4.832, 5.348, 14.658], [10.51, 3.849, 15.407], [6.591, 11.038, 14.786], [10.502, 9.464, 17.02], [2.826, 2.91, 14.716], [9.28, 3.028, 15.183]]}, "run_times": ["melt and quench of 2 cells with the learned potential PET-MAD, 64 runs (156 atoms): 1,892 to 5,159 s each on 4 vCPUs (AMD EPYC, Intel Xeon).", "r²SCAN relaxation in VASP, 128 runs (156 atoms): 728 to 9,802 s each on 16 vCPUs (AMD EPYC, Intel Xeon).", "HSE06 single point in VASP, 4 runs (156 atoms): 1,035 to 1,265 s each on 16 vCPUs (AMD EPYC, Intel Xeon)."]}